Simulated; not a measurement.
{"formula": "Ba2Po3", "space_group": "P-1", "property": "electric field gradients and quadrupole couplings", "method": {"name": "r²SCAN+rVV10", "program": "dft", "known_error": "In our tests on 74 crystals, 83 quadrupole couplings of various elements lay typically 10% from the measured ones, and within 25% four times in five, though small ones can be far off."}, "notes": ["The gradients are for atoms at rest. Vzz is the tensor's principal value of largest size. A coupling is the size of eQVzz/h, for the isotope's tabulated quadrupole moment Q (Stone, IAEA, INDC(NDS)-0833, 2021). A site's number counts its element's sites in the structure's order.", "Spin–orbit coupling is left out, which can move the gradients at and beside Po. In our tests it moved some heavy elements' by next to nothing, and Bi's in Bi₂Se₃ by over half.", "We haven't compared a gradient at Po1 and Po2 with measurement, so the known error doesn't cover it.", "The remaining notes are on the crystal's structure and ground state.", "Nearly all the compounds of Po from which the hull is built are copies of like elements' compounds, so a missing competing phase is likelier than usual.", "The ground state's two gaps alone don't show whether spin–orbit coupling has inverted the bands.", "Without spin–orbit coupling, the gap in r²SCAN+rVV10 of a compound of Pb, Bi or Po can be far wider than the real one, as it is in PbTe and Bi₂Te₃.", "With spin–orbit coupling a gap in r²SCAN+rVV10 is usually too narrow, unless the bands are inverted, so it needn't be nearer the real one than the gap without."], "values": {"sites": {"Ba": {"Vzz_1e21_V_per_m2": 6.02, "asymmetry": 0.1, "Vzz_axis": "at 61° to its shortest bond (to Po)", "isotope": "137Ba", "quadrupole_coupling_size_MHz": 34.3, "highest_NQR_line_MHz": 17.2}, "Po1": {"Vzz_1e21_V_per_m2": 190, "asymmetry": 0.11}, "Po2": {"Vzz_1e21_V_per_m2": 84.8, "asymmetry": 0.14}}}, "structure": {"cell": {"a": 5.515, "b": 5.965, "c": 7.288, "alpha": 81.27, "beta": 77.14, "gamma": 71.84}, "sites": [["Ba", "2i", 0.3164, 0.2902, 0.2271], ["Po", "1a", 0, 0, 0], ["Po", "2i", 0.3237, 0.3169, 0.7093]], "relaxed_in": "r²SCAN+rVV10", "starting_structure": "a guess, made by putting other elements into another crystal's structure, with its cell estimated from like compounds, by learned potentials and a fit to DFT's volumes"}, "ground_state": {"method": "r²SCAN+rVV10", "program": "dft", "energy_above_hull_meV_per_atom": 73, "magnetic_order": "none"}, "run_times": {"this_property": ["r²SCAN+rVV10 single point with electric field gradients (5 atoms, 196 k-points): 6 s on 16 vCPUs (AMD EPYC)."]}}